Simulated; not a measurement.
{"formula": "Cs2LiAl3F12", "space_group": "R-3m", "property": "electric field gradients and quadrupole couplings", "method": {"name": "r²SCAN", "program": "dft", "known_error": "In our tests on 74 crystals, 83 quadrupole couplings of various elements lay typically 10% from the measured ones, and within 25% four times in five, though small ones can be far off."}, "notes": ["The gradients are for atoms at rest. Vzz is the tensor's principal value of largest size. A coupling is the size of eQVzz/h, for the isotope's tabulated quadrupole moment Q (Stone, IAEA, INDC(NDS)-0833, 2021). A site's number counts its element's sites in the structure's order.", "The remaining notes are on the crystal's structure and ground state.", "The gap of a halide in r²SCAN is typically 25 to 35% too narrow, by our tests."], "values": {"sites": {"Cs": {"Vzz_1e21_V_per_m2": 1.16, "asymmetry": 0.0, "isotope": "133Cs", "quadrupole_coupling_size_MHz": 0.096, "highest_NQR_line_MHz": 0.021}, "Li": {"Vzz_1e21_V_per_m2": -0.012, "asymmetry": 0.0, "isotope": "7Li", "quadrupole_coupling_size_MHz": 0.012, "highest_NQR_line_MHz": 0.006}, "Al": {"Vzz_1e21_V_per_m2": -2.94, "asymmetry": 0.05, "Vzz_axis": "towards a neighbouring F", "isotope": "27Al", "quadrupole_coupling_size_MHz": 10.4, "highest_NQR_line_MHz": 3.12}, "F1": {"Vzz_1e21_V_per_m2": 9.65, "asymmetry": 0.35}, "F2": {"Vzz_1e21_V_per_m2": 6.73, "asymmetry": 0.07}}}, "structure": {"cell": {"a": 6.974, "c": 17.488}, "sites": [["Cs", "6c", 0, 0, 0.373], ["Li", "3a", 0, 0, 0], ["Al", "9d", 0.5, 0, 0.5], ["F", "18h", 0.1255, 0.8745, 0.1821], ["F", "18h", 0.1385, 0.8615, 0.9317]], "relaxed_in": "r²SCAN", "starting_structure": "a measured one from the Crystallography Open Database"}, "ground_state": {"method": "r²SCAN", "program": "dft", "energy_above_hull_meV_per_atom": 0, "magnetic_order": "none"}, "notes_on_the_results": {"notes": ["Among the atoms of Al, Vzz lies along 3 different directions.", "By Löwdin's projections, Al's p orbital along the axis of Vzz holds 0.37 electrons, and the two across it 0.36 each on average. These counts move charge from anions to cations, so they compare only between sites with like neighbours, and to about 0.03 electron. In our tests an imbalance of under 0.2 electron followed the gradient poorly."]}, "run_times": {"this_property": ["r²SCAN single point with electric field gradients (18 atoms, 196 k-points): 11 s on 4 vCPUs (AMD EPYC).", "r²SCAN single point (18 atoms, 196 k-points): 13 s on 4 vCPUs (AMD EPYC).", "Together these used 96 vCPU-seconds."]}}